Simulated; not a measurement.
{"formula": "RbTl2VI6", "space_group": "R3", "property": "magnetic ground state among collinear orders", "method": {"name": "r²SCAN+U+rVV10 (U = 1 eV on V)", "program": "dft", "known_error": "On oxides and halides with a U in our tests, it told rightly whether a magnet has a net moment or is an antiferromagnet in 158 of 184, missed measured ordered moments by 0.3 μB on average, and gave an order to 10 of 11 that really have none. Its competing phases and elements may have used any of our builds. Put on one zero, their energies agreed within 0.13 meV per atom in nine of ten, but about one magnetic run in fifty ended in another state."}, "notes": ["The moments are spins alone, and a site's is that within a sphere whose radius is about 0.4 of its atom's shortest bond.", "The values with spin–orbit coupling rest on a further run, with no atom moved and the spins started along c. All the others leave it out.", "In our tests on five chlorides and bromides, the gap in r²SCAN with a U was up to 1.5 eV too narrow.", "With spin–orbit coupling a gap in r²SCAN+U+rVV10 is usually too narrow, so it needn't be nearer the real one than the gap without."], "caution": "Some of these results are doubtful; see the notes after them.", "values": {"magnetic_order": "ferromagnetic", "kind_of_order_is_decided_in_this_method": true, "net_moment_μB_per_formula_unit": 2.0, "magnetisation_T": 0.055, "site_moments_μB": {"V": 2.02}, "with_spin_orbit": {"sizes_of_spin_moments_μB": {"V": 2.03}, "net_spin_moment_μB_per_formula_unit": 2.01}, "without_it_on_the_same_k_points": {"sizes_of_spin_moments_μB": {"V": 2.02}, "net_spin_moment_μB_per_formula_unit": 2.0}, "list_of_orders": [{"order": "parallel spins", "energy_meV_per_magnetic_atom": 0}, {"order": "spins opposed in 1/3 of the V–V pairs at 8.38 Å", "energy_meV_per_magnetic_atom": 1.1}, {"order": "spins opposed in all of the V–V pairs at 8.38 Å", "energy_meV_per_magnetic_atom": 1.6}, {"order": "spins opposed in 2/3 of the V–V pairs at 8.38 Å", "energy_meV_per_magnetic_atom": 1.6}]}, "structure": {"cell": {"a": 8.523, "c": 20.355}, "sites": [["Rb", "3a", 0, 0, 0], ["Tl", "3a", 0, 0, 0.2006], ["Tl", "3a", 0, 0, 0.7203], ["V", "3a", 0, 0, 0.5089], ["I", "9b", 0.0118, 0.741, 0.59], ["I", "9b", 0.0809, 0.3808, 0.0988]], "relaxed_in": "r²SCAN+U+rVV10 (U = 1 eV on V)", "starting_structure": "a calculated one from the Alexandria database"}, "ground_state": {"method": "r²SCAN+U+rVV10", "program": "dft", "energy_above_hull_meV_per_atom": 80}, "notes_on_the_results": {"notes": ["By their coarse meshes of k-points, the list's energies can be several meV off.", "The spins lie 8.4 Å or more apart and hardly couple, so they would be paramagnetic at all but the lowest temperatures.", "This is the lowest state found from nine collinear starts. The list's distances and energies, per V, are from rougher runs with fewer k-points, on the structure relaxed from parallel spins. With the full k-points, and relaxed only where that promised a gain, the best other state lies 1.1 meV per V higher. The list leaves out the state without moments, which lies at +1989.", "The electrons with a U may settle in several states, and this is the lowest that a search found in this cell."]}}